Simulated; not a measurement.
{"formula": "BaMn2As2", "space_group": "I4/mmm", "property": "sound speeds, the Debye temperature, and rough estimates of the thermal conductivity", "method": {"name": "Christoffel's equation for sound, starting from the crystal as relaxed in BEEF-vdW", "program": "VASP 6.6.1", "run_in": "BEEF-vdW", "by_quantity": ["Debye temperature, longitudinal speed of sound, transverse speed of sound: BEEF-vdW, from the elastic constants"], "in_general": "The elastic constants, from strained cells in the ground state's own method, give the speeds and the Debye temperature. Cahill's model gives the conductivity of a glass, and Slack's formula a rough one for the crystal, with no scattering calculated and the anharmonicity guessed from Poisson's ratio. In our test on 51 measured crystals, with r²SCAN's elastic constants, Slack's was typically off by a factor of 2.6, either way. The ground state's own program gives the stresses. Our own scripts fit the elastic constants to them, and apply the published formulas."}, "structure": {"cell": {"a": 4.158, "c": 13.498}, "sites": [["Ba", "2a", 0, 0, 0], ["Mn", "4d", 0, 0.5, 0.25], ["As", "4e", 0, 0, 0.3592]], "relaxed_in": "BEEF-vdW", "starting_structure": "a calculated one from the Materials Project"}, "values": {"longitudinal_sound_speed_of_a_polycrystal_in_km/s": 3.77, "shear_sound_speed_of_a_polycrystal_in_km/s": 2.21, "Debye_mean_of_the_sound_speeds_in_km/s": 2.43, "highest_sound_speed_in_any_direction_in_km/s": 4.14, "lowest_sound_speed_in_any_direction_in_km/s": 2.01, "acoustic_impedance_of_a_polycrystal_in_MRayl": 21.3, "Debye_temperature_from_the_elastic_constants_in_K": 253, "least_lattice_thermal_conductivity_at_300_K_by_Cahill's_model_in_W/(m_K)": 0.53, "lattice_thermal_conductivity_at_300_K_by_Slack's_formula_in_W/(m_K)": 6.4}, "notes_on_the_results": {"notes": ["Sound, from the elastic constants by VASP's BEEF-vdW: in a polycrystal 3.77 km/s lengthwise and 2.21 in shear, from a bulk modulus of 43.7 GPa, a shear modulus of 27.6 GPa and a density of 5.65 g/cm³. Its acoustic impedance is 21.3 MRayl.", "The three waves' speeds in km/s are 4.14, 2.29 and 2.01 along a; 3.53, 2.01 and 2.01 along c. Over all directions they range from 2.01 to 4.14.", "Debye temperature: 253 K, from a mean speed of 2.43 km/s, which is over the single crystal's directions and weights the slowest waves most.", "Cahill's model gives 0.53 W/(m K) at 300 K for the conductivity that its lattice would have as a glass, which is roughly the least that it could have.", "Slack's formula gives 6.4 W/(m K) at 300 K, for 5 atoms in the primitive cell and a Grüneisen parameter of 1.45, which is only guessed from Poisson's ratio, 0.24. No scattering of phonons was calculated."]}, "run_times": {"this_calculation": ["The learned potential PET-OMat, finite-difference Hessian to precondition DFT's relaxation, 5 runs (5 atoms): 9 to 10 s each on 4 vCPUs (AMD EPYC), summing to 48 s.", "VASP, BEEF-vdW relaxation in a fixed cell for the elastic constants, 5 runs (5 atoms, 16×16×16 k-mesh, spin-polarised): from 11 min (2 steps) to 2.4 h (4 steps) on 16 vCPUs (AMD EPYC), summing to 6.4 h.", "Together these used 102 vCPU-hours."]}}